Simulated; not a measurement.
{"formula": "Tl2SmDyS4", "space_group": "P2/m", "property": "electric field gradients and quadrupole couplings", "method": {"name": "r²SCAN+rVV10", "program": "our DFT code", "known_error": "In our tests on 74 crystals, 83 quadrupole couplings of various elements lay typically 10% from the measured ones, and within 25% four times in five, though small ones can be far off."}, "notes": ["The gradients are for atoms at rest. Vzz is the tensor's principal value of largest size. A coupling is the size of eQVzz/h, for the isotope's tabulated quadrupole moment Q (Stone, IAEA, INDC(NDS)-0833, 2021). A site's number counts its element's sites in the structure's order.", "Spin–orbit coupling is left out, which can move the gradients at and beside Tl. In our tests it moved some heavy elements' by next to nothing, and Bi's in Bi₂Se₃ by over half.", "We haven't compared a gradient at Tl1 and Tl2 with measurement, so the known error doesn't cover it.", "Any hyperfine field from the 4f moments of Sm and Dy is left out.", "The remaining notes are on the crystal's structure and ground state.", "Sm and Dy are calculated as trivalent, with their 4f electrons held in the core, so those moments and levels are left out. Their PAW files are pslibrary's, regenerated with an added f projector that was set by agreement with VASP.", "Sm's empty 4f level may really lie below the conduction band, and narrow the gap.", "The gap in r²SCAN+rVV10 is typically 20 to 30% too narrow, by our tests.", "With spin–orbit coupling a gap in r²SCAN+rVV10 is usually too narrow, so it needn't be nearer the real one than the gap without.", "The ground state's values with spin–orbit coupling are our DFT code's without it, plus the changes that VASP finds in r²SCAN, since our DFT code can't add it with our PAW files that hold 4f electrons in the core."], "caution": "The crystal's structure or ground state is in some doubt; see the notes after the results.", "structure": {"cell": {"a": 6.986, "b": 4.032, "c": 7.805, "beta": 107.35}, "sites": [["Tl", "1a", 0, 0, 0], ["Tl", "1e", 0.5, 0.5, 0], ["Sm", "1f", 0, 0.5, 0.5], ["Dy", "1g", 0.5, 0, 0.5], ["S", "2m", 0.2397, 0, 0.7034], ["S", "2n", 0.2714, 0.5, 0.299]], "relaxed_in": "r²SCAN+rVV10", "starting_structure": "a calculated one from the Alexandria database"}, "values": {"sites": {"Tl1": {"Vzz_1e21_V_per_m2": -6.88, "asymmetry": 0.02}, "Tl2": {"Vzz_1e21_V_per_m2": -7.45, "asymmetry": 0.03}, "Sm": {"Vzz_1e21_V_per_m2": null}, "Dy": {"Vzz_1e21_V_per_m2": null}, "S1": {"Vzz_1e21_V_per_m2": 1.24, "asymmetry": 0.41, "Vzz_axis": "at 50° to its shortest bond (to Dy)", "isotope": "33S", "quadrupole_coupling_size_MHz": 2.09, "highest_NQR_line_MHz": 1.07}, "S2": {"Vzz_1e21_V_per_m2": 0.99, "asymmetry": 0.6, "Vzz_axis": "at 54° to its shortest bond (to Dy)", "isotope": "33S", "quadrupole_coupling_size_MHz": 1.66, "highest_NQR_line_MHz": 0.876}}}, "ground_state": {"method": "r²SCAN+rVV10", "program": "our DFT code", "energy_above_hull_meV_per_atom": 2, "magnetic_order_without_4f_moments": "none"}, "notes_on_the_results": {"notes": ["In 10²¹ V/m², Vzz comes out as +4.0 (asymmetry 0.29) at Sm and +3.21 (asymmetry 0.23) at Dy. That isn't given as a value, since the 4f electrons are frozen as a round shell, which leaves out their own gradient.", "By Löwdin's projections, S1's p orbital along the axis of Vzz holds 1.56 electrons, and the two across it 1.59 each on average; S2's p orbital along the axis of Vzz holds 1.56 electrons, and the two across it 1.60 each on average. These counts move charge from anions to cations, so they compare only between sites with like neighbours, and to about 0.03 electron. In our tests an imbalance of under 0.2 electron followed the gradient poorly.", "The remaining notes are on the crystal's structure and ground state.", "The ground state's band edges weren't searched for again with spin–orbit coupling, so its gap with that may be too wide."]}, "run_times": {"this_property": ["Our DFT code, r²SCAN+rVV10 single point with electric field gradients (8 atoms, 200 k-points): 22 s on 4 vCPUs (Intel Xeon).", "Our DFT code, r²SCAN+rVV10 single point (8 atoms, 200 k-points): 40 s on 4 vCPUs (Intel Xeon).", "Together these used 4.1 vCPU-minutes."]}}